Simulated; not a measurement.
{"formula": "V6FePt", "space_group": "Pm-3", "property": "magnetic moments under pressure", "method": {"name": "r²SCAN, from cells of slightly less and more volume with the shape and atoms relaxed, at 0 K", "program": "dft", "known_error": "In our tests of r²SCAN on three strongly magnetic metals, the net moment's fall with pressure was within 12% of the measured one in two of them, but three times too small in YFe₂, and in 29 crystals whose d ln m/d ln V was 1 or more, another meta-GGA found no magnetic order in half, and typically differed by a factor of two in the rest."}, "notes": ["The values leave out spin–orbit coupling.", "The remaining notes are on the crystal's structure and ground state.", "r²SCAN puts the magnetic metals Cr, Fe and Co too low in energy beside many of their compounds, so one that has been made can seem unstable, most of all where that element is among its competing phases.", "r²SCAN can give a metal moments that are too large, or that the real one lacks, and can choose the wrong order."], "structure": {"cell": {"a": 4.722}, "sites": [["V", "6f", 0.2445, 0, 0.5], ["Fe", "1a", 0, 0, 0], ["Pt", "1b", 0.5, 0.5, 0.5]], "relaxed_in": "r²SCAN", "starting_structure": "a guess, made by putting other elements into another crystal's structure, and relaxing or resizing it with learned potentials"}, "values": {"log_moment_slope_with_log_volume": 3.41, "hydrostatic_bulk_modulus_GPa": 212}, "ground_state": {"method": "r²SCAN", "program": "dft", "energy_above_hull_meV_per_atom": 15, "magnetic_order": "antiferromagnetic"}, "notes_on_the_results": {"notes": ["With 2% less and more volume (steps of 0.02 in ln V), and the shape and atoms relaxed, in the same magnetic order, the pressure changes by +4.41 and −4.06 GPa, which is a bulk modulus of 212 GPa.", "The integral of the spin density's size, which is 0.35 μB per atom, changes by −7.14% when squeezed and by +6.52% when stretched, so d ln m/d ln V is 3.41."]}, "run_times": {"this_property": ["r²SCAN relaxation in a fixed cell, 3 runs (16 atoms, 432 k-points, spin-polarised): from 19 s (1 step) to 32 s (3 steps) on 16 vCPUs (AMD EPYC), summing to 74 s."]}}